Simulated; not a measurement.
{"film": "amorphous In–Ga–Zn oxide (In:Ga:Zn = 5:1:6)", "defect": "one added O", "series": "Added O atoms in amorphous In–Ga–Zn oxide (In:Ga:Zn = 5:1:6), from site to site", "method": "Plane-wave PAW DFT in our DFT code, at the one k-point (¼, ¼, ¼) and at the film's own fixed lattice. r²SCAN found the structures, with the middle of a smooth cutoff at 330 eV in the searches and then at 540 eV. HSE06, DD-PBE0 and HISS are single points at those structures, at 510 eV. DD-PBE0 has 1/ε∞ = 0.256 of exact exchange, by the film's calculated ε∞, and HISS is a double range-separated hybrid. An even number of electrons was relaxed without spin, and then tested for a lower magnetic state in r²SCAN, but in the hybrids only at a peroxide's saddles with a narrow gap. \"HSE06, relaxed\" is no single point, but has each structure converged again in HSE06. At each charge DFT relaxed starting structures about the site. Where a first round of those gave a form of the wanted sort, with an even number of electrons, a learned potential proposed more. The lowest form of that sort was taken, which needn't be the lowest in the cell. Where hops were searched, it then settled, step by step, into any lower minimum that it reaches with its charge kept, either over less than 0.2 eV or, if that minimum is no hop away, by a way no higher than its lowest hop. The film wasn't annealed about it. At −2 the added O is an oxide ion like the rest, and is taken to be the one that is left over when all O are matched to the perfect film's sites by the least movement. At 0 two O are bonded, as a peroxide. The first starts lay within about 3.5 Å of the chosen O, and were followed wherever they relaxed to. The charge −1, which has one hole within 4.2 Å of the added O, was searched from their forms. A single hole counts as trapped if two atoms have at least 0.45 of its spin in r²SCAN, by Hirshfeld's moments. r²SCAN tends to spread a hole, and to distort the film too little about it. It may find none where a hybrid would, and the hybrids' single points may bind one too weakly. That, or a missed form, would make the correlation energy U too low. So a hole was also relaxed in HSE06 directly, with the metals pushed back from one O near the defect, and the spin set there. It began from r²SCAN's lowest minimum, or from the form with no hole, and r²SCAN's starts may include its result. In \"HSE06, relaxed\", levels and comparisons between sites take the lower of the two forms, unless that hole went over 4.2 Å away. Where it's over 0.1 eV the lower, those comparisons leave out the other methods' values that involve this charge, as a film's means always do. They leave out those values in every method where HSE06's hole didn't stay at the defect, and r²SCAN's lies over 0.2 eV above one that spread or went elsewhere. A formation energy has the Fermi level at the same method's conduction edge, counts O from ½O₂ at rest, and has Kumagai and Oba's correction for a charge's images. A level (q/q′) is the Fermi level at which those charges' lowest forms tie. Unless they say otherwise, levels are counted from the same method's conduction edge in the perfect cell, with its atoms at rest, so a positive one is in the band. The valence edge is that cell's highest filled level, and a level under it means that the holes would rather be in the band. Two charges' forms may lie at different places, and what is calculated from both then includes the energy of that move. The edges are from a 2×2×2 mesh through Γ. Electrons that spread over more than a quarter of the atoms are the band's, and give no value. Atoms' charges and spins, lengths and harmonic wavenumbers are r²SCAN's, the last with all but the defect's own atoms held. A free energy adds the ideal gases, those atoms' modes and an O₂'s spin states, less the chosen O's three modes for each O of the film that those atoms include or replace, and no other change in the film's vibrations or edges. To see whether the glass itself had relaxed, each of r²SCAN's forms was undone and relaxed, which can miss a gain. A form one hop away wasn't, and may include one. It's the end of a hop that was recorded, and others may end lower. In, Ga and Zn count as bonded to O, F or N within 2.65, 2.35 and 2.5 Å, and to Cl within 0.35 more. Two anions are bonded within 2.1 Å, or 2.3 with Cl. A metal's count of O leaves out an added O₂. Its bond to O is broken or made if it passes that length by 0.15 Å on both sides. Coordinates are in Å from the middle of the defect's anions, or from the O that has most of a lone hole, as are a form's distances to the chosen site and to other forms. The film's change leaves out any atom that is added or taken out, with its bonds.", "film's_making": "The film is modelled by 7 cubic, periodic and stoichiometric cells of 162 atoms, with no surface and no hydrogen of their own. A learned potential cooled each from a melt, at 10 K/ps from 1,900 to 700 K, at no pressure. 1 more of this film's cells was dropped for beginning to crystallise. r²SCAN relaxed the cells to zero pressure, though a cube keeps a shear stress of about 1 GPa, and aged them: it put a vacancy (neutral, and +2) or a proton at each O, or a hydride beside each metal atom, relaxed, undid that and relaxed again, and kept any form that was over 0.04 eV lower with no O–O or metal–metal bond. A wider search can still find lower ones. A sputtered or ALD film isn't made so, and its structure may differ.", "known_errors": "At 30 sites of ten such defects in three compositions, r²SCAN's search was repeated with up to twice the starts and other random shakes. Of their 55 forms, 51 kept their energy within 0.05 eV. The other four differed by 0.3 to 0.5 eV (20 to 35% of r²SCAN's mean gap), two each way, so a search can miss a lower form. In cells four times as large, relaxed again in r²SCAN at the lower cutoff and with no new search, 55 formation energies moved by 0.13 eV, and 39 levels by 0.12 (root mean squares; both about 9% of that gap). Those of charged added O, of two holes and of two trapped electrons moved by up to 0.5. At the same structures, 16 r²SCAN levels differed in VASP by 0.04 eV, and 47 formation energies by 0.08 (root mean squares; 3 and 6% of that gap). From each method's conduction edge, 27 two-electron levels of added O, and of N, F or Cl in an O's place, lay on average 0.60 eV higher in r²SCAN than in the RPA with G₀W₀'s edge, and 0.42 higher in HSE06 (20 and 14% of G₀W₀'s gap). DD-PBE0's and HISS's differed from the RPA's by 2 and 4% of it (root mean squares).", "lab_check": "No energy or level of this defect in an amorphous film was compared with a measurement, so those and their trends with composition are unchecked. We found no sound measured energy of a peroxide of In, Ga or Zn. In crystals, the enthalpies of making Li₂O₂, SrO₂ and BaO₂ from their metals' oxides and O₂ were compared with measured ones, at 298 K and with r²SCAN's harmonic modes. HSE06's were too high by 0.29 eV for each added O (a root mean square; 49% of their size), which misses our bar of 0.2 eV, DD-PBE0's by 49%, HISS's by 41% and r²SCAN's by 27%. HSE06's changes between metals were off by 17% of the measured changes, within our bar of 50%. HSE06's gap of amorphous InGaZnO₄ is 21% under measured ones, and DD-PBE0's and HISS's are 8 to 9% over.", "cell": {"atoms": "In30 Ga6 Zn36 O90", "side_Å": 12.75, "film's_density_g/cm³": 6.14}, "site": "cell 4, site 151, an O that was chosen at random, apart from its cell's others", "cell's_gap_eV": {"r²SCAN": 1.13, "HSE06": 2.22, "DD-PBE0": 2.97, "HISS": 3.11, "HSE06, relaxed": 2.28}, "calculated_static_permittivity_in_the_correction": 13.6, "charges": [{"charge": "0", "starting_structures": "42", "it_is": "a peroxide ion", "bonds": ["O–O at 1.532 Å"], "its_anions": [{"atom": "O", "its_metals_(and_how_many_O_each_has)": "Zn at 2.00 Å (4 O), In at 2.18 Å (5 O)", "Bader_charge_e": -0.7}, {"atom": "O", "its_metals_(and_how_many_O_each_has)": "Zn at 2.05 Å (5 O), In at 2.20 Å (5 O), In at 2.34 Å (5 O)", "Bader_charge_e": -0.75}], "from_the_chosen_site_Å": 3.26, "film's_change": {"furthest_move": "O by 0.74 Å", "move_over_0.5_Å": "1 O", "bonds_broken": "1 Zn–O"}, "atoms_within_3.5_Å_xyz": "O 0.57 -0.16 -0.49; O -0.57 0.16 0.49; In 0.39 -1.76 0.98; Zn -0.21 0.10 -2.32; Zn -2.49 0.41 -0.16; In -0.42 2.36 1.26; O -2.08 0.41 -2.11; O 1.27 1.78 2.25; O -0.23 3.08 -0.68; Zn 2.76 1.21 1.23; O -2.38 1.73 1.46; Ga 1.36 2.63 -1.49; O 1.16 -1.38 2.90; O 1.50 -3.09 -0.19", "its_own_atoms'_wavenumbers_cm⁻¹": [811, 422, 390, 301, 230, 214], "formation_energy_eV": {"r²SCAN": 0.85, "HSE06": 1.09, "DD-PBE0": 1.09, "HISS": 1.05, "HSE06, relaxed": 1.08}, "to_add_for_a_free_energy_eV": {"against": "0.2 bar of O₂"}}, {"charge": "−1", "starting_structures": "9, of which 7 spread the hole over many atoms", "its_anions": [{"atom": "O", "its_metals_(and_how_many_O_each_has)": "Ga at 2.00 Å (5 O), Zn at 2.15 Å (5 O), In at 2.29 Å (6 O)", "Bader_charge_e": -0.93, "spin": 0.62}], "atoms_with_at_least_0.1_of_the_hole's_spin": [{"atom": "O", "its_metals_(and_how_many_O_each_has)": "Ga at 2.00 Å (5 O), Zn at 2.15 Å (5 O), In at 2.29 Å (6 O)", "Bader_charge_e": -0.93, "spin": 0.62, "is_the_defect's_own_atom": true}, {"atom": "O", "its_metals_(and_how_many_O_each_has)": "Zn at 1.97 Å (5 O), Zn at 2.00 Å (5 O), Zn at 2.17 Å (5 O), In at 2.19 Å (6 O)", "Bader_charge_e": -1.21, "spin": 0.16, "from_the_first_Å": 2.71, "is_the_defect's_own_atom": false}], "from_the_chosen_site_Å": 3.29, "film's_change": {"furthest_move": "O by 0.93 Å", "move_over_0.5_Å": "2 O, 1 Zn and 1 In", "bonds_broken": "2 In–O and 1 Zn–O", "bonds_made": "1 In–O and 1 Zn–O"}, "atoms_within_3.5_Å_xyz": "O 0.00 0.00 0.00; Ga -0.83 -0.37 -1.78; Zn -0.83 -1.82 0.78; In -0.35 2.26 -0.06; O -1.70 1.41 -1.43; O -0.97 -2.18 -1.18; O 1.64 1.87 -0.98; O -2.44 -0.70 0.95; Zn 2.23 1.37 0.77; O 0.91 -2.79 0.96; O 0.61 -0.31 -3.03; O -1.83 2.06 1.56; O 0.94 2.68 1.55; O 2.70 -0.16 1.81; O 2.88 -1.09 -1.13; Zn -3.11 1.17 0.08; O -0.36 0.27 3.41; In 2.75 -1.95 0.74", "formation_energy_eV": {"r²SCAN": 0.28, "HSE06": 0.54, "DD-PBE0": 0.21, "HISS": 0.05, "HSE06, relaxed": 0.46}, "of_which_the_images'_correction_in_r²SCAN_eV": 0.11, "the_hole_as_it_relaxed_in_HSE06_directly,_with_that_method's_lengths_and_spins": {"its_anions": [{"atom": "O", "its_metals_(and_how_many_O_each_has)": "Ga at 2.03 Å (5 O), In at 2.29 Å (6 O), Zn at 2.33 Å (5 O)", "spin": 0.82}], "atoms_with_at_least_0.1_of_the_hole's_spin": [{"atom": "O", "its_metals_(and_how_many_O_each_has)": "Ga at 2.03 Å (5 O), In at 2.29 Å (6 O), Zn at 2.33 Å (5 O)", "spin": 0.82, "is_the_defect's_own_atom": true}], "from_the_chosen_site_Å": 3.3, "from_the_other_charges'_forms_Å": {"0": 5.3, "−2": 0.3}, "film's_change": {"furthest_move": "O by 0.89 Å", "move_over_0.5_Å": "2 O, 1 In and 1 Zn", "bonds_broken": "2 In–O and 1 Zn–O", "bonds_made": "1 In–O and 1 Zn–O"}, "formation_energy_eV": {"HSE06, relaxed": 0.46}}}, {"charge": "−2", "starting_structures": "39", "it_is": "an oxide ion", "its_anions": [{"atom": "O", "its_metals_(and_how_many_O_each_has)": "Ga at 1.92 Å (5 O), Zn at 1.98 Å (4 O), In at 2.16 Å (6 O)", "Bader_charge_e": -1.3}], "from_the_chosen_site_Å": 3.15, "film's_change": {"furthest_move": "Zn by 1.08 Å", "move_over_0.5_Å": "1 Zn, 3 O and 1 In", "bonds_broken": "1 In–O and 2 Zn–O", "bonds_made": "1 In–O and 1 Zn–O"}, "atoms_within_3.5_Å_xyz": "O 0.00 0.00 0.00; Ga -0.96 -0.44 -1.61; Zn -0.84 -1.56 0.88; In -0.45 2.11 0.07; Zn 2.06 1.21 0.94; O -1.89 1.34 -1.26; O 1.68 1.91 -0.82; O -1.03 -2.29 -1.01; O 0.44 -0.40 -2.91; O -2.62 -0.78 1.16; O 2.70 -1.29 -0.94; O 0.62 -2.84 1.25; In 2.32 0.49 -2.12; O 0.80 2.60 1.71; O 2.55 -0.31 1.98; O -1.94 1.97 1.77; Zn -3.24 1.03 0.26; In 2.53 -2.15 0.93", "its_own_atoms'_wavenumbers_cm⁻¹": [541, 447, 338], "formation_energy_eV": {"r²SCAN": -0.62, "HSE06": -0.72, "DD-PBE0": -1.38, "HISS": -1.58, "HSE06, relaxed": -0.81}, "of_which_the_images'_correction_in_r²SCAN_eV": 0.39, "to_add_for_a_free_energy_eV": {"against": "0.2 bar of O₂", "100 °C": 0.39}}], "between_the_charges'_forms_in_r²SCAN_Å": {"0 and −1": 5.3, "0 and −2": 5.3, "−1 and −2": 0.3}, "levels_from_the_conduction_edge_eV": {"(0/−2)": {"r²SCAN": -0.73, "HSE06": -0.91, "DD-PBE0": -1.23, "HISS": -1.32, "HSE06, relaxed": -0.95}, "(0/−1)": {"r²SCAN": -0.57, "HSE06": -0.55, "DD-PBE0": -0.88, "HISS": -1.0, "HSE06, relaxed": -0.62}, "(−1/−2)": {"r²SCAN": -0.9, "HSE06": -1.26, "DD-PBE0": -1.58, "HISS": -1.63, "HSE06, relaxed": -1.28}}, "those_levels_over_the_valence_edge_eV": {"(0/−2)": {"r²SCAN": 0.39, "HSE06": 1.32, "DD-PBE0": 1.74, "HISS": 1.8, "HSE06, relaxed": 1.33}, "(0/−1)": {"r²SCAN": 0.56, "HSE06": 1.67, "DD-PBE0": 2.09, "HISS": 2.11, "HSE06, relaxed": 1.66}, "(−1/−2)": {"r²SCAN": 0.23, "HSE06": 0.97, "DD-PBE0": 1.38, "HISS": 1.49, "HSE06, relaxed": 1.0}}, "correlation_energy_U,_the_second_electron's_level_less_the_first's_eV": {"r²SCAN": -0.33, "HSE06": -0.7, "DD-PBE0": -0.7, "HISS": -0.62, "HSE06, relaxed": -0.66}, "stablest_of_these_charges_at_the_conduction_edge,_before_any_hop": {"r²SCAN": "−2", "HSE06": "−2", "DD-PBE0": "−2", "HISS": "−2", "HSE06, relaxed": "−2"}, "those_methods_agree_on_it": true, "notes": ["At charge −1, the film doesn't go back once the defect is undone, but in r²SCAN stays 0.18 eV over where it began.", "At charge −2, the film doesn't go back once the defect is undone, but in r²SCAN stays 0.18 eV over where it began."], "note_on_the_runs": "A run of rough relaxations has up to four, with the time of all and the steps of the longest.", "run_times": ["rough r²SCAN relaxations of a search, in our DFT code, 35 runs (162 to 163 atoms): 142 to 1,410 s each on 4 vCPUs (AMD EPYC, Intel Xeon).", "relaxations with a learned potential, and not DFT, 2 runs (163 atoms): 7 to 8 s each on one shared H100.", "r²SCAN relaxation and single point, in our DFT code, 6 runs (162 to 163 atoms): 150 to 654 s each on 8 vCPUs (AMD EPYC, Intel Xeon).", "single points in HSE06, DD-PBE0, HISS, with the search for lower states, in our DFT code, 4 runs (163 atoms): 42 to 149 s each on one H100.", "HSE06 relaxation and single point, in our DFT code, 5 runs (163 atoms): 21 to 78 s each on one H100.", "r²SCAN force constants by finite differences, in our DFT code, 3 runs (162 to 163 atoms): 152 to 992 s each on 8 vCPUs (AMD EPYC, Intel Xeon).", "the molecule O₂ in each method, in our DFT code (2 atoms): 66 s on one H200.", "rough r²SCAN relaxations of a search, in our DFT code (162 atoms): 12 s on one H200.", "r²SCAN relaxation and single point, in our DFT code (162 atoms): 12 s on one H200.", "single points in HSE06, DD-PBE0, HISS, with the search for lower states, in our DFT code (162 atoms): 39 s on one H200.", "HSE06 relaxation and single point, in our DFT code (162 atoms): 19 s on one H200.", "single points in r²SCAN, HSE06, DD-PBE0, HISS, with the search for lower states, in our DFT code (162 atoms): 144 s on one H200.", "single points in HSE06, with the search for lower states, in our DFT code (162 atoms): 42 s on one H200."]}